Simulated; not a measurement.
{"formula": "Y10PdAl3", "space_group": "P6_3/mmc", "property": "electric field gradients and quadrupole couplings", "method": {"name": "r²SCAN", "program": "our DFT code", "known_error": "In our tests on 74 crystals, none a known magnet or with a U, 83 quadrupole couplings lay typically 10% from the measured ones, but small ones can be far off, and in four salts with nearly degenerate d orbitals Fe's Mössbauer splittings were mostly 1.6 to 3 times too large."}, "notes": ["The gradients are for atoms at rest. Vzz is the tensor's principal value of largest size. A coupling is the size of eQVzz/h, for the isotope's tabulated quadrupole moment Q (Stone, IAEA, INDC(NDS)-0833, 2021). A site's number counts its element's sites in the structure's order.", "The gradient at Pd is what is left of large parts that cancel. In our repeats of gradients over 0.3 × 10²¹ V/m² that passed our other checks, our DFT code's and VASP's sizes differed by over a quarter at 3 of 36 sites of Pd and 12 of 55 of Pt.", "The gradients are those of the magnetic state, whose order, uneven filling of the orbitals or slight distortion can give a site a gradient or an asymmetry that the structure's symmetry forbids. Where it makes a site's atoms differ, the largest is given. An NQR line leaves out the hyperfine field of that order, which would split it."], "caution": "Some of these results are doubtful; see the notes after them.", "structure": {"cell": {"a": 9.768, "c": 9.491}, "sites": [["Y", "2a", 0, 0, 0], ["Y", "6h", 0.5436, 0.0872, 0.25], ["Y", "12k", 0.205, 0.41, 0.0597], ["Pd", "2c", "1/3", "2/3", 0.25], ["Al", "6h", 0.8827, 0.7654, 0.25]], "relaxed_in": "r²SCAN", "starting_structure": "a calculated one from the Open Quantum Materials Database"}, "values": {"sites": {"Y1": {"Vzz_1e21_V_per_m2": -3.27, "asymmetry": 0.0}, "Y2": {"Vzz_1e21_V_per_m2": 3.08, "asymmetry": 0.05}, "Y3": {"Vzz_1e21_V_per_m2": -6.11, "asymmetry": 0.33}, "Pd": {"Vzz_1e21_V_per_m2": 19.7, "asymmetry": 0.0, "isotope": "105Pd", "quadrupole_coupling_size_MHz": 315, "highest_NQR_line_MHz": 94.4}, "Al": {"Vzz_1e21_V_per_m2": -1.43, "asymmetry": 0.71, "Vzz_axis": "along c", "isotope": "27Al", "quadrupole_coupling_size_MHz": 5.06, "highest_NQR_line_MHz": 1.41}}}, "ground_state": {"method": "r²SCAN", "program": "our DFT code", "energy_above_hull_meV_per_atom": 7, "magnetic_order": "ferromagnetic", "kind_of_order_is_decided_in_this_method": false}, "notes_on_the_results": {"notes": ["By Löwdin's projections, Al's p orbital along the axis of Vzz holds 0.95 electrons, and the two across it 0.83 each on average. These counts move charge from anions to cations, so they compare only between sites with like neighbours, and to about 0.03 electron. In our tests an imbalance of under 0.2 electron followed the gradient poorly.", "At Y1, Y2, Y3 and Pd, a coarser mesh of k-points may change the gradient by up to a quarter, or by 0.04 × 10²¹ V/m² where it is small.", "The remaining notes are on the crystal's structure and ground state.", "The magnetic order is undecided, since the lowest states are too close to rank with confidence. DFT often gives a metal weak moments that the real one lacks, so this one's may not be real."]}, "run_times": {"this_property": ["Our DFT code, r²SCAN single point with electric field gradients, 2 runs (28 atoms, spin-polarised): 42 s (5×5×5 k-mesh) and 85 s (162 k-points) on 16 vCPUs (AMD EPYC).", "Our DFT code, r²SCAN single point (28 atoms, 6×6×6 k-mesh, spin-polarised): 1.8 min on 16 vCPUs (AMD EPYC).", "Together these used 62 vCPU-minutes."]}}